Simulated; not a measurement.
{"formula": "TaCo2B2", "space_group": "P2_1/m", "property": "Bader charges", "method": {"name": "r²SCAN, with Bader's analysis of the density", "program": "our DFT code", "known_error": "In our tests on over 100 crystals, our DFT code's and VASP's mean charges of an element differed by 0.01 e in the median, and by about 0.3 e at most, in perchlorates, where our DFT code's match a calculation with all the electrons."}, "notes": ["Sites are numbered by element in the order of the structure's list, and are given only where an element's atoms differ by 0.05 e or more.", "A Bader charge is not an oxidation state: in a salt it's usually smaller, and in an alloy it also counts how the atoms share the space.", "Our own script averages the atoms' charges, and gives any maximum of the density on a bond between two like atoms of a non-metal or metalloid to those atoms.", "Electrons between the atoms, as in an electride, count as an atom's unless the density has a maximum there.", "The values leave out spin–orbit coupling.", "The remaining notes are on the crystal's structure and ground state.", "r²SCAN puts the magnetic metals Cr, Fe and Co too low in energy beside many of their compounds, so one that has been made can seem unstable, most of all where that element is among its competing phases."], "caution": "The crystal's structure or ground state is in some doubt; see the notes after the results.", "values": {"mean_charges_e": {"Ta": 1.65, "Co": -0.3, "B": -0.53}, "charges_of_unlike_sites_e": {"B1": -0.66, "B2": -0.4}, "mean_basin_volumes_Å3": {"Ta": 11.9, "Co": 10.2, "B": 7.9}}, "structure": {"cell": {"a": 3.626, "b": 3.245, "c": 8.177, "beta": 95.23}, "sites": [["Ta", "2e", 0.2055, 0.25, 0.2541], ["Co", "2e", 0.34, 0.25, 0.904], ["Co", "2e", 0.7499, 0.25, 0.4967], ["B", "2e", 0.2803, 0.25, 0.6521], ["B", "2e", 0.8575, 0.25, 0.9844]], "relaxed_in": "r²SCAN", "starting_structure": "a calculated one from the Alexandria database"}, "ground_state": {"method": "r²SCAN", "program": "our DFT code", "energy_above_hull_meV_per_atom": 70, "magnetic_order": "none"}, "notes_on_the_results": {"notes": ["The remaining notes are on the crystal's structure and ground state.", "Another structure of this formula, one from OQMD in space group I4/mmm, lies 66 meV per atom below the crystal."]}, "run_times": {"this_property": ["Our DFT code, r²SCAN single point with Bader charges (10 atoms, 924 k-points): 19 s on 16 vCPUs (Intel Xeon)."]}}